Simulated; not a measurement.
{"formula": "Hf2NiPd3", "space_group": "P4mm", "property": "Bader charges", "method": {"name": "r²SCAN, with Bader's analysis of the density", "program": "our DFT code", "known_error": "In our tests on over 100 crystals, our DFT code's and VASP's mean charges of an element differed by 0.01 e in the median, and by about 0.3 e at most, in perchlorates, where our DFT code's match a calculation with all the electrons."}, "notes": ["Sites are numbered by element in the order of the structure's list, and are given only where an element's atoms differ by 0.05 e or more.", "A Bader charge is not an oxidation state: in a salt it's usually smaller, and in an alloy it also counts how the atoms share the space.", "Our own script averages the atoms' charges, and gives any maximum of the density on a bond between two like atoms of a non-metal or metalloid to those atoms.", "Electrons between the atoms, as in an electride, count as an atom's unless the density has a maximum there.", "The values leave out spin–orbit coupling."], "structure": {"cell": {"a": 3.354, "c": 8.61}, "sites": [["Hf", "1a", 0, 0, 0], ["Hf", "1b", 0.5, 0.5, 0.4839], ["Ni", "1a", 0, 0, 0.3327], ["Pd", "1a", 0, 0, 0.649], ["Pd", "1b", 0.5, 0.5, 0.167], ["Pd", "1b", 0.5, 0.5, 0.8354]], "relaxed_in": "r²SCAN", "starting_structure": "a calculated one from the Open Quantum Materials Database"}, "values": {"mean_charges_e": {"Hf": 1.71, "Ni": -0.64, "Pd": -0.92}, "charges_of_unlike_sites_e": {"Hf1": 1.75, "Hf2": 1.67, "Pd1": -0.89, "Pd2": -0.99, "Pd3": -0.89}, "mean_basin_volumes_Å3": {"Hf": 12.9, "Ni": 14.8, "Pd": 18.7}}, "ground_state": {"method": "r²SCAN", "program": "our DFT code", "energy_above_hull_meV_per_atom": 66, "magnetic_order": "none"}, "run_times": {"this_property": ["Our DFT code, r²SCAN single point with Bader charges (6 atoms, 968 k-points): 40 s on 4 vCPUs (Intel Xeon)."]}}